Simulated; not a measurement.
{"formula": "Ca4Ni3C5", "space_group": "C2/m", "property": "dilute substitutional solute", "of": {"solute": "Mn"}, "method": {"name": "r²SCAN supercell, relaxed in a fixed cell and corrected for its strain", "program": "dft", "known_error": "In pure non-magnetic metals, plain r²SCAN missed 22 measured heats of solution by 0.13 eV on average and up to 0.5, 32 changes of volume by 0.6 Å³ and up to 3.8, with transition metals' the worst, and 18 bindings with a vacancy by 0.07 eV and up to 0.2, and all three heats at saturation were 0.3 to 0.7 eV too high; no compound was checked."}, "notes": ["One atom of Mn took the place of one of Ni or Ca or C in a supercell of 60 atoms that repeats every 9.7 Å, and the atoms were relaxed in the fixed cell. Each of seven unlike sites was calculated.", "An element's sites are numbered in the order in which the structure lists them."], "caution": "Some of these results are doubtful; see the notes after them.", "values": {"replaces": "Ni", "site": ["Ni", "2a", 0, 0, 0], "heat_of_solution_from_its_element_eV": 0.13, "chemical_potential_of_the_replaced_atom_for_that_heat_from_its_element_eV": -0.28, "heat_of_solution_at_saturation_eV": 0.43, "change_of_volume_Å3_per_solute_atom": 5.4, "solute_moment_μB": 2.7}, "structure": {"cell": {"a": 11.049, "b": 3.744, "c": 9.743, "beta": 112.56}, "sites": [["Ca", "4i", 0.1001, 0, 0.3983], ["Ca", "4i", 0.2555, 0, 0.8368], ["Ni", "2a", 0, 0, 0], ["Ni", "4i", 0.4589, 0, 0.163], ["C", "2b", 0, 0.5, 0], ["C", "4i", 0.3277, 0, 0.3888], ["C", "4i", 0.3983, 0, 0.3095]], "relaxed_in": "r²SCAN", "starting_structure": "a calculated one from the Materials Project"}, "ground_state": {"method": "r²SCAN", "program": "dft", "energy_above_hull_meV_per_atom": 0, "magnetic_order": "none"}, "notes_on_the_results": {"notes": ["Its heat of solution on Ni1 is 0.13 eV, counted from antiferromagnetic δ-Mn (space group Im-3m, lower in r²SCAN than its usual form). That is for the growth of the host that favours the solute most, with a chemical potential, counted from the element at 0 K, of −0.28 eV for Ni, in equilibrium with elemental Ca and solid Ca₂C₃ from our own calculations. The heat would be 0.85 eV on Ni2, 1.51 eV on Ca2, 1.67 eV on Ca1, 2.47 eV on C1, 2.55 eV on C3 and 2.76 eV on C2, in the growth that favours each. So those differences needn't be site preferences. The Mn prefers the site of Ni1 to that of Ca2 by 1.66 eV where the host is grown poorest in Ni, the site of Ni1 to that of Ca2 by 1.17 eV where it is poorest in Ca, and the site of Ni1 to that of Ca2 by 1.63 eV where it is poorest in C. At saturation the heat on Ni1 is 0.43 eV, with chemical potentials, counted from the elements at 0 K, of −0.30 eV for Mn and −0.28 eV for Ni, in equilibrium with elemental Ca, solid Ca₂C₃ from our own calculations and solid MnNi from the Materials Project. That heat depends on how stable solid Ca₂C₃ really is, for which only a predicted structure was used. The higher the heat at saturation, the less dissolves.", "With the Mn on Ni1, relaxing moves the nearest atoms: 2 C by 0.07 Å outwards. The Mn stays on the site, and as nearest neighbours has 2 C at 1.94 Å. By the cell's stress and the host's bulk modulus, each atom of Mn would swell the crystal by 5.4 Å³, or 35% of a mean atom's volume. The Mn has a moment of 2.74 μB. A real solute's may fluctuate or be screened, which this calculation can't show, and its size and heat depend on it. The cell has a net moment of 1.80 μB, along the solute's. The host's largest moments, up to 0.27 μB, are on 2 Ni at 3.7 Å from the solute's site.", "On Ni2 the Mn would change the volume by +4.6 Å³, has a moment of 2.67 μB, and has 2 C at 1.89 to 1.93 Å. On Ca2 it would change the volume by −8.7 Å³, has a moment of 4.04 μB, and has 5 C at 2.29 to 2.90 Å and 2 Ni at 2.75 Å. On Ca1 it would change the volume by −11.5 Å³, has a moment of 3.86 μB, and has 5 C at 2.15 to 3.05 Å and 2 Ni at 2.99 Å. On C1 it would change the volume by +5.9 Å³, ends 1.85 Å off the site, has a moment of 3.43 μB, and has 3 Ni at 2.13 to 2.35 Å and 1 C at 2.29 Å.", "No site between the atoms was calculated. Each cell was relaxed again after the Mn had been pushed 0.3 Å off its place, so that no symmetry could hold it. That lowered the cell's energy by 2.30 eV for the lone Mn on C1, and the results above are for that form. A lower form may still have been missed. Zero-point motion and the entropy of vibrations are left out."]}, "run_times": {"this_property": ["Choice of a supercell: 2 s on 16 vCPUs (Intel Xeon).", "r²SCAN single point, 20 runs: from 11 s (12 atoms, 810 k-points) to 32 min (60 atoms, 162 k-points, spin-polarised) on 16 vCPUs, summing to 2.0 h.", "r²SCAN relaxation in a fixed cell, 29 runs (60 atoms, 3×3×3 k-mesh): from 25 s (5 steps) to 17 min (spin-polarised, 18 steps) on 16 vCPUs, summing to 96 min.", "Together these used 57 vCPU-hours.", "Its runs, timed or not, include those on the perfect crystal, but not any shared ones behind its elements' energies and its competing phases."]}}